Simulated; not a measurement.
{"formula": "C22H8I2O2", "space_group": "P2_1/c", "property": "relaxed structure and formation energy", "method": {"name": "r²SCAN+rVV10", "program": "dft", "known_error": "On molecular and organic crystals with hydrogen in our tests, none with a Hubbard U, it put 14 formation energies 0.1 eV per atom below their measured enthalpies, and made volumes 5% too small, on average. Its competing phases and elements may have used any of our builds. Put on one zero, their energies agreed within 0.13 meV per atom in nine of ten, but about one magnetic run in fifty ended in another state."}, "notes": ["The values with spin–orbit coupling rest on a further run, with no atom moved. All the others leave it out.", "The hull is built from a list of measured and predicted phases of these elements, in the same method. Most of those were relaxed by a learned potential and then loosely by DFT, which in a few left the potential's cell as it was.", "The formation energy leaves out zero-point energy, which matters with so much hydrogen.", "The cohesive energy is relative to free atoms, and not to free molecules.", "An organic compound can lie far above the hull and still keep, since its bonds change only over high barriers.", "The groups are judged by their atoms' distances, and leave out bonds to metals.", "A label such as C1 counts that element's sites, in the structure's order.", "The formation energy is relative to graphite, H₂ molecules, O₂ molecules and solid I₂.", "Our list of phases has no other structure of this formula, so none was compared."], "caution": "Some of these results are doubtful; see the notes after them.", "values": {"formation_energy_eV_per_atom": -0.017, "energy_above_hull_meV_per_atom": 214, "cohesive_energy_eV_per_atom": 5.81, "band_gap_eV": 0.89, "gap_is_direct": false, "least_direct_gap_eV": 0.92, "density_g_per_cm3": 2.43, "volume_Å3_per_atom": 11.2, "magnetic_order": "none", "formation_energy_with_spin_orbit_eV_per_atom": -0.016, "band_gap_with_spin_orbit_eV": 0.85, "least_direct_gap_with_spin_orbit_eV": 0.89, "covalent_groups_of_non_metals_per_formula_unit": {"C22H8I2O2": 1}, "dimensions_of_bonding": 0, "is_polar": false, "nearest_neighbours_Å": {"C–H": 1.08, "C–O": 1.23, "C–C": 1.37, "C–I": 2.1}, "neighbours": {"C1, C5, C7 and C10": "1 H at 1.08 Å and 2 C at 1.37 to 1.41 Å (C–C–C 120 to 121°)", "C2, C3, C6, C9 and C11": "3 C at 1.38 to 1.47 Å", "C4": "2 C at 1.37 and 1.43 Å (121° apart) and 1 I at 2.10 Å", "C8": "1 O at 1.23 Å and 2 C at 1.47 Å", "H1, H2, H3 and H4": "1 C at 1.08 Å", "O": "1 C at 1.23 Å", "I": "1 C at 2.10 Å"}, "lowest_mixture_of_other_formulas": [{"formula": "C", "share_of_atoms": 0.623}, {"formula": "(H3O)I·2H2O", "space_group": "Cc", "share_of_atoms": 0.216, "formation_energy_eV_per_atom": -0.923, "structure_is_by_analogy": true}, {"formula": "CH4", "space_group": "I-43m", "share_of_atoms": 0.122, "formation_energy_eV_per_atom": -0.258, "structure_is_from": "the Materials Project"}, {"formula": "I2", "share_of_atoms": 0.039}], "energy_above_that_mixture_meV_per_atom": 214}, "structure": {"cell": {"a": 4.194, "b": 20.837, "c": 8.836, "beta": 99.44}, "sites": [["C", "4e", 0.0192, 0.1455, 0.069], ["C", "4e", 0.0442, 0.5334, 0.5099], ["C", "4e", 0.1038, 0.0803, 0.0905], ["C", "4e", 0.2113, 0.6642, 0.5513], ["C", "4e", 0.2369, 0.0886, 0.6194], ["C", "4e", 0.2854, 0.5523, 0.6339], ["C", "4e", 0.3265, 0.0244, 0.6408], ["C", "4e", 0.3567, 0.0627, 0.2199], ["C", "4e", 0.3738, 0.6182, 0.6563], ["C", "4e", 0.3836, 0.1345, 0.7195], ["C", "4e", 0.4401, 0.5059, 0.7378], ["H", "4e", 0.0519, 0.1028, 0.5246], ["H", "4e", 0.1435, 0.18, 0.1496], ["H", "4e", 0.2178, 0.5128, 0.0639], ["H", "4e", 0.3116, 0.1843, 0.7029], ["O", "4e", 0.4931, 0.1032, 0.3094], ["I", "4e", 0.3167, 0.7379, 0.083]], "relaxed_in": "r²SCAN+rVV10", "before_relaxation": {"source": "a measured one from the Crystallography Open Database", "space_group": "P2_1/c", "cell": {"a": 4.202, "b": 20.956, "c": 9.276, "beta": 100.63}, "sites": [["C", "4e", 0.011, 0.1448, 0.0646], ["C", "4e", 0.0458, 0.5333, 0.5101], ["C", "4e", 0.0971, 0.0801, 0.0869], ["C", "4e", 0.2124, 0.6637, 0.5509], ["C", "4e", 0.2475, 0.089, 0.6256], ["C", "4e", 0.2822, 0.5524, 0.6318], ["C", "4e", 0.3372, 0.0254, 0.648], ["C", "4e", 0.3481, 0.0621, 0.2157], ["C", "4e", 0.3734, 0.6181, 0.6537], ["C", "4e", 0.3896, 0.1337, 0.7247], ["C", "4e", 0.4364, 0.5068, 0.7338], ["H", "4e", 0.0936, 0.101, 0.5447], ["H", "4e", 0.1107, 0.1752, 0.131], ["H", "4e", 0.2413, 0.5052, 0.0813], ["H", "4e", 0.3261, 0.1761, 0.7107], ["O", "4e", 0.475, 0.1019, 0.3044], ["I", "4e", 0.3189, 0.739, 0.0803]]}}, "measured": ["Measured at an unlisted temperature: a = 4.202 Å, b = 20.956 Å, c = 9.276 Å and β = 100.63° (Day et al., Acta Crystallographica B, 2005; COD 2100164). The relaxed volume is 5.1% smaller. In the measured cell, the relaxed fractional coordinates put every atom but H within 0.09 Å of its measured place, and every H within 0.24 Å. A measured place of H is often rough, above all where it was found with X-rays, which hardly see H and put it too near the atom that it is bonded to."], "notes_on_the_results": {"notes": ["DFT reaches this structure both by itself and after a learned potential has taken the relaxation's first steps. No distortion of lower symmetry was looked for, except any that an order of spins or orbitals brings, so the crystal may be unstable against one.", "Its volume ends 5% smaller than in the measured structure from which it began. The calculation leaves out thermal and zero-point expansion.", "The strongest bonds, judged by their lengths, form separate C₂₂H₈O₂I₂ groups, and the shortest contact between those is H–H at 2.05 Å. Between atoms other than H it is O–I at 3.03 Å.", "No moments survive from a start with parallel spins.", "The band gap is indirect, from Γ to a point near k = (0.02, 0, −0.42). At their nearest, the two edges' k-points lie 0.30 Å⁻¹ apart. The least direct gap lies at a point near k = (0.01, 0.01, −0.39). Here k is in the reciprocal axes of the conventional cell.", "In our tests on crystals of molecules, so narrow a gap in r²SCAN+rVV10 was typically 25 to 40% narrower than HSE06's, which may itself be too narrow."]}, "run_times": {"relaxation_and_ground_state": ["The learned potential PET-MAD, first guess at the structure, which DFT may not use (68 atoms): 46 s on 4 vCPUs (AMD EPYC).", "r²SCAN+rVV10 single point, 3 runs (68 atoms): from 13 s (18 k-points) to 28 s (18 k-points, spin-polarised) on 16 vCPUs (Intel Xeon), summing to 60 s.", "r²SCAN+rVV10 relaxation, 5 runs (68 atoms): from 14 s (18 k-points, 2 steps) to 88 s (12 k-points, 13 steps) on 16 vCPUs (Intel Xeon), summing to 3.1 min.", "r²SCAN+rVV10 single point with band energies, 3 runs (68 atoms, 32 k-points): from 27 s (bands at 32 k-points) to 61 s (bands at 84 k-points) on 16 vCPUs (Intel Xeon), summing to 2.4 min.", "r²SCAN+rVV10+SOC single point with band energies (68 atoms, 18 k-points, bands at 16 k-points): 67 s on 16 vCPUs (Intel Xeon).", "Together these used 2.1 vCPU-hours."]}}